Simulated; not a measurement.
{"film": "amorphous InGaZnO₄ of low density (4.75 g/cm³)", "defect": "one added H", "method": "Plane-wave PAW DFT in VASP 6.6.1, with the potentials In_d, Ga_d_GW, Zn, O and H, at 450 eV, in a periodic amorphous cell of about 72 metal atoms, made self-consistent at the one k-point (¼, ¼, ¼). Each run begins with a rough one in PBEsol, which in a charged cell gives a BRMIX warning, as it starts from neutral atoms. Every run is a single point at a structure that r²SCAN relaxed in our DFT code, in a cell that a learned potential had quenched. A defect's structure is a minimum from a search about one site. It needn't be the lowest there, nor its charge the stable one. The cell has one defect for about 100 O, and a uniform background cancels any charge. Its O are matched to the perfect film's by the least movement, which also names any vacant site, and a distance from the defect is from the nearest of that site and its H. r²SCAN and LAK are meta-GGAs, and HSE06 is a screened hybrid. A shift is a core electron's binding energy, as XPS sees it, less its element's mean in the perfect cell. An initial-state shift has no hole, and is that of the depth of r²SCAN's 1s level, for the metals too. A shift with the hole comes from the cost in total energy of taking an electron from one atom's O 1s, In 3d, Ga 2p or Zn 2p shell and out of the cell, while the valence electrons relax, without spin, and the atoms and the other core electrons are held. That cost less the 1s level's depth is set against its mean over eight O, or two atoms of that metal, drawn at random from the perfect cell, and the difference is added to the initial-state shift. A defect's cell is aligned with the perfect one on the levels of the half of the atoms that lie furthest from the defect. The atoms described are any hydroxyl's O, the nearest metal to any H on metal and, where electrons are trapped, the nearby metal or pair of metals whose spheres gain most s electrons in r²SCAN. Beside an H, those must also match the metals that hold the electrons in our DFT code. If that leaves no O or no metal, the most changed one is added, which is that within 4 Å whose 1s level the defect moves most, up or down. In, Ga and Zn count as bonded to O within 2.65, 2.35 and 2.5 Å, and to H within 2.45, 2.2 and 2.25, and H to O within 1.3.", "film's_making": "The film is modelled by 8 cubic, periodic and stoichiometric cells of 168 atoms, with no surface and no hydrogen of their own. A learned potential cooled each from a melt, at 10 K/ps from 1,900 to 700 K, in a swollen box that it then released, which left it less dense, with wider voids. r²SCAN relaxed the cells to zero pressure, though a cube keeps a shear stress of about 1 GPa, and aged them: it put a vacancy (neutral, and +2) or a proton at each O, or a hydride beside each metal atom, relaxed, undid that and relaxed again, and kept any form that was over 0.04 eV lower with no O–O or metal–metal bond. A wider search can still find lower ones. A sputtered or ALD film isn't made so, and its structure may differ.", "known_errors": "An initial-state shift can have the wrong sign beside a defect: in our first 450 or so defects, r²SCAN's hole added 0.4 to 1.0 eV at a hydroxyl, and took 0.3 to 1.0 eV from a metal with trapped electrons, 0.2 ± 0.1 from a hydride's metal and 0.1 ± 0.2 from an O beside a vacancy. Beside a charged defect that was alone, with no free carriers, the shifts would be roughly 0.2 eV higher for each positive charge and lower for each negative one, which can be 100% of them, and that isn't added. The few drawn atoms leave the zero of the shifts with a hole unsure by about 0.04 eV, or 8% of a shift of 0.5 eV. In five defects' cells, a cutoff of 600 eV or four k-points moved r²SCAN's shifts by at most 0.01 eV, or 2% of their mean size. Between gases, such shifts were within about 5% of those of PySCF with all electrons, though each metal had only two or three gases. No larger cell was tried, and no second code has repeated a film.", "lab_check": "Against hydroxyls' measured O 1s shifts in eight crystalline hydroxides and oxyhydroxides, r²SCAN's were 14% (0.16 eV) off on average, mostly too small, which passes our bar of 25%. LAK's and HSE06's were 12% off. In amorphous InGaZnO₄, ZnGa₂O₄ and ZnAl₂O₄, seven separations of O 1s from a metal's line, less the same in that metal's own oxide, were 92% (0.23 eV) off in r²SCAN, which misses that bar, though the sources themselves scatter by 0.1 to 0.3 eV. The shifts of metal–metal bonds in GaSe and InSe had the right sign and were 33% too small, but are too few for a test. No shift at a vacancy or a hydride was checked.", "series": "XPS shifts: added H atoms in amorphous InGaZnO₄ of low density (4.75 g/cm³)", "cell": {"name": "cell 4, site 149", "atoms_with_no_defect": "In24 Ga24 Zn24 O96", "side_Å": 13.71, "film's_density_g/cm³": 4.75}, "charge": "+1", "hydrogen_is": "a hydroxyl", "atoms_within_4_Å_of_the_defect_or_described_below,_by_their_numbers_in_this_cell,_xyz_in_Å": "H 168: 0.00 0.00 0.00; O 153: 0.02 -1.00 0.30; O 149: -0.20 1.40 -0.44; Zn 57: -1.30 -1.85 -1.09; In 20: 0.14 -0.88 2.39; Ga 35: -0.76 1.22 -2.16; Zn 56: 1.53 -2.01 -0.65; Zn 61: -0.74 2.52 0.94; O 104: 2.66 -0.34 -0.90; O 167: 1.80 0.66 2.17; O 107: -1.92 -0.33 -2.45; O 111: 0.75 0.77 -3.08; O 75: 0.22 -2.69 -1.85; O 127: -3.02 -1.60 -0.36; In 17: 3.12 1.37 0.49; Ga 41: 2.39 0.83 -2.33; O 133: -2.22 1.68 2.08; O 150: -1.47 -2.24 2.69; O 88: 1.84 -2.00 2.85; O 114: 0.21 2.69 2.92", "about_this_form": ["The film doesn't go back once this defect is undone, so its changes include a lasting rearrangement."], "atoms": [{"line": "O 1s of atom 153", "is": "a hydroxyl's O", "neighbours_(and_how_many_O_each_metal_has)": "Zn at 2.05 Å (4 O), In at 2.10 Å (5 O), Zn at 2.10 Å (4 O); H at 1.042 Å", "from_the_defect_Å": 1.04, "in_the_perfect_film": "Zn at 2.05 Å (4 O), Zn at 2.05 Å (4 O), In at 2.10 Å (5 O), In at 2.21 Å (5 O)", "moved_from_there_Å": 0.47, "initial-state_shift_in_r²SCAN_eV": 0.6, "of_which_the_change_from_the_perfect_film_eV": 0.26, "shift_with_the_hole_eV": {"r²SCAN": 0.92, "LAK": 1.04, "HSE06": 0.92}}, {"line": "Ga 2p of atom 35", "is": "the most changed metal within 4 Å", "neighbours": "O at 1.79, 1.82, 1.83 and 1.96 Å; nearest metal Zn at 3.17 Å", "from_the_defect_Å": 2.59, "in_the_perfect_film": "O at 1.79, 1.82, 1.85 and 1.95 Å; nearest metal Zn at 3.12 Å", "moved_from_there_Å": 0.21, "initial-state_shift_in_r²SCAN_eV": -0.08, "of_which_the_change_from_the_perfect_film_eV": -0.34, "shift_with_the_hole_eV": {"r²SCAN": -0.09, "LAK": -0.09, "HSE06": -0.11}}], "other_atoms_within_4_Å": {"columns": "the atom (and its neighbours), its distance from the defect in Å, its initial-state shift in r²SCAN, and the change in that from the perfect film, in eV", "rows": ["O 149 (GaZn, was InGaZn) 1.48 -0.16 -0.78", "Zn 57 (4 O) 2.51 0.46 0.04", "In 20 (5 O) 2.55 0.10 0.03", "Zn 56 (4 O) 2.61 0.32 -0.18", "Zn 61 (4 O) 2.79 0.15 -0.27", "O 104 (In2GaZn) 2.83 0.45 -0.41", "O 167 (In3Ga) 2.89 0.41 -0.17", "O 107 (In2GaZn) 3.12 0.76 -0.18", "O 111 (Ga2Zn) 3.26 0.09 -0.12", "O 75 (GaZn2) 3.27 0.11 -0.11", "O 127 (In2Zn) 3.43 0.16 -0.11", "In 17 (5 O) 3.44 0.65 0.13", "Ga 41 (4 O) 3.44 0.26 -0.20", "O 133 (Ga2Zn) 3.48 0.12 -0.14", "O 150 (In2GaZn) 3.80 0.19 -0.22", "O 88 (InGaZn) 3.94 0.09 -0.09", "O 114 (In2GaZn) 3.98 0.14 -0.14"]}, "initial-state_shifts_in_r²SCAN_of_the_cell's_95_O_other_than_a_hydroxyl's": {"mean_change_from_the_perfect_film_of_the_11_within_4_Å_eV": -0.22, "greatest_eV": {"here": 0.79, "at_the_same_sites_in_the_perfect_film": 0.94}, "number_over_+0.8_eV": {"here": 0, "at_the_same_sites_in_the_perfect_film": 2}}, "rough_addition_to_the_shifts_beside_the_defect_if_it_were_alone,_with_no_background_or_free_carriers,_as_a_point_charge_in_the_film's_calculated_static_permittivity_eV": 0.31, "mean_seconds_for_one_hole_on_16_vCPUs,_with_the_last_two_starting_from_r²SCAN's_orbitals": {"the start in PBEsol": 262, "r²SCAN": 344, "LAK": 436, "HSE06": 2135}, "run_times": ["r²SCAN ground state, with core levels and field gradients, in VASP, 2 runs (168 to 169 atoms): 566 to 671 s each on 16 vCPUs (AMD EPYC, Intel Xeon).", "single points with a core hole in r²SCAN, then LAK, then HSE06, in VASP, 2 runs (169 atoms): 2,993 to 3,366 s each on 16 vCPUs (Intel Xeon).", "LAK ground state, with core levels and field gradients, in VASP (169 atoms): 1,191 s on 16 vCPUs (AMD EPYC).", "HSE06 ground state, with core levels and field gradients, in VASP (169 atoms): 3,945 s on 16 vCPUs (AMD EPYC)."]}